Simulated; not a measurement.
{"formula": "Cu2TiAl", "space_group": "P6_3/mmc", "property": "relaxed structure and formation energy", "method": {"name": "r²SCAN", "program": "dft", "known_error": "On alloys and other crystals with few anions or none in our tests, it missed measured formation enthalpies by 0.05 eV per atom and volumes by 1.5% on average. Its competing phases and elements may have used any of our builds. Put on one zero, their energies agreed within 0.13 meV per atom in nine of ten, but about one magnetic run in fifty ended in another state."}, "notes": ["A learned potential took the relaxation's first steps, and DFT finished it. No distortion of lower symmetry was looked for, except any that an order of spins or orbitals brings, so the crystal may be unstable against one.", "The hull is built from a list of measured and predicted phases of these elements, in the same method. Most of those were relaxed by a learned potential and then loosely by DFT, which in a few left the potential's cell as it was.", "In our tests the cohesive energies of 22 transition metals missed by 0.4 eV per atom on average, and a compound carries its elements' errors in proportion.", "The states at the Fermi level are averaged over about 0.1 eV.", "The formation energy is relative to fcc Cu, ω-Ti (lower in r²SCAN than its usual form) and fcc Al."], "values": {"formation_energy_eV_per_atom": -0.28, "energy_above_hull_meV_per_atom": 57, "cohesive_energy_eV_per_atom": 4.3, "band_gap_eV": 0.0, "states_at_fermi_level_per_eV_per_atom": 0.39, "unenhanced_sommerfeld_coefficient_mJ_per_K2_per_mol_of_atoms": 0.93, "density_g_per_cm3": 6.05, "volume_Å3_per_atom": 13.85, "magnetic_order": "none", "dimensions_of_bonding": 3, "is_polar": false, "nearest_neighbours_Å": {"Cu–Cu": 2.45, "Cu–Al": 2.46, "Cu–Ti": 2.57}, "neighbours": {"Cu": "4 Cu (1 at 2.45 and 3 at 2.73 Å), 3 Al at 2.46 Å and 4 Ti (1 at 2.57 and 3 at 2.67 Å)", "Ti": "8 Cu (2 at 2.57 and 6 at 2.67 Å) and 6 Al at 3.04 Å", "Al": "6 Cu at 2.46 Å and 6 Ti at 3.04 Å"}, "shortest_distances_of_other_pairs_Å": {"Al–Al": 3.8}, "lowest_mixture_of_other_formulas": [{"formula": "Ti4Cu9Al3", "space_group": "Pm-3m", "share_of_atoms": 0.5, "formation_energy_eV_per_atom": -0.283, "structure_is_from": "our own calculations"}, {"formula": "TiCuAl", "space_group": "Cmcm", "share_of_atoms": 0.375, "formation_energy_eV_per_atom": -0.401, "structure_is_from": "our own calculations"}, {"formula": "Cu3Al", "space_group": "Pmmn", "share_of_atoms": 0.125, "formation_energy_eV_per_atom": -0.199, "structure_is_from": "the Materials Project"}], "energy_above_that_mixture_meV_per_atom": 37}, "measured": ["Measured on TiAlCu2 (Fm-3m): volume 13.66 Å³/atom (diffraction)."], "structure": {"cell": {"a": 4.105, "c": 7.594}, "sites": [["Cu", "4f", "1/3", "2/3", 0.5888], ["Ti", "2c", "1/3", "2/3", 0.25], ["Al", "2a", 0, 0, 0]], "relaxed_in": "r²SCAN", "before_relaxation": {"source": "a calculated one from the Open Quantum Materials Database", "space_group": "P6_3/mmc", "cell": {"a": 4.124, "c": 7.608}, "sites": [["Cu", "4f", "1/3", "2/3", 0.5891], ["Ti", "2c", "1/3", "2/3", 0.25], ["Al", "2a", 0, 0, 0]]}}, "notes_on_the_results": {"notes": ["The crystal lies 57 meV per atom above another structure of this formula, a measured one (COD 1541231) in space group Fm-3m. That structure has a formation energy of −0.337 eV per atom and 13.4 Å³ per atom, and is listed with 4 atoms in its primitive cell. On its own mesh of k-points, that structure's gap is zero in r²SCAN.", "No lower state came from starting with parallel or opposed spins."]}, "run_times": {"relaxation_and_ground_state": ["The learned potential PET-MAD, first guess at the structure, which DFT may not use (8 atoms): 13 s on 4 vCPUs (AMD EPYC).", "r²SCAN single point, 9 runs (8 atoms): from 8 s (108 k-points, spin-polarised) to 23 s (405 k-points, spin-polarised, light settings) on 4 vCPUs (Intel Xeon), summing to 2.1 min.", "r²SCAN single point, 3 runs (16 atoms, spin-polarised, light settings): from 8 s to 32 s (both of those: 250 k-points) on 16 vCPUs, summing to 48 s.", "r²SCAN relaxation (8 atoms, 405 k-points, 6 steps): 20 s on 4 vCPUs (Intel Xeon).", "r²SCAN relaxation (8 atoms, 1,008 k-points, 4 steps): 10 s on 16 vCPUs (Intel Xeon).", "r²SCAN single point with band energies (8 atoms, 600 k-points, bands at 168 k-points): 22 s on 4 vCPUs (Intel Xeon).", "Together these used 28 vCPU-minutes."]}}